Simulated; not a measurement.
{"material": "VB₂ on 3C-SiC(001)", "family": "contacts to silicon carbide", "design": {"semiconductor": "3C-SiC", "face": "(001)", "contact": "VB2"}, "name": "VB₂ on 3C-SiC(001)", "semiconductor": "3C-SiC", "semiconductor_face": "(001)", "contact": "VB2", "contact_structure": "relaxed from COD 2107290", "contact_space_group": "P6/mmm", "spin": "none, so any magnetic order is left out", "terminating_element": null, "segregated_element": null, "method": "Periodic cells of alternating semiconductor and contact, each with two interfaces and its own orientation of the contact, which takes the strain. The learned potential PET-MAD chose each cell's endings and arrangement. Our DFT code then relaxed all but the semiconductor's middle in r²SCAN (PAW, 480 eV). A barrier joins r²SCAN's Fermi level to the bulk's HSE06 band edges through the electrostatic potential in that middle, with spin–orbit coupling in the valence edge. It and the interface energy are means of the cell's two interfaces. The interface energy is against the bulk semiconductor and the strained contact, whose strain energy is the learned potential's, at the chemical potentials given, which are in the middle of any range that is left free, and against the pure element for any added atoms. That with no reservoir has each cell at the potentials that favour it least, of those that the two crystals allow. A relaxation has settled once its forces are under 0.12 eV/Å and the next step promises under 0.03 eV, or once they are under 0.35 eV/Å and two steps have gained under 0.03 eV.", "check_against_measurements": {"summary": "This method failed its comparison with measurements on such contacts. Against 8 published barriers of cleanly laid or reacted contacts on bare 6H-SiC, it was 0.39 eV off (root mean square), and 0.18 eV too high on average. Seven more, on oxygen-covered 3C-SiC, were 0.71 eV too low. Over all 15, the difference between two contacts was 0.51 eV off, which is worse than the 0.41 eV of predicting none, and had the right sign in only 12 of 23 pairs that differ by 0.2 eV or more. Most compounds, and interface energies, are unchecked. The calculated gaps are 0.11 to 0.14 eV under the measured ones in Hara's thesis (Kyoto University). So these values are this method's, and aren't known to be a real contact's.", "properties": {}}, "notes": ["with one cell, the barrier is that of the arrangement found, and another search could give a different one", "every interface is clean and at 0 K; the search lets the outer 3 to 4 Å of each crystal mix, which for a reactive metal can take up most or all of the contact, as that may be only 11 Å thick", "the search is short and can miss the lowest arrangement, and the barriers have no image lowering or band bending", "the k-mesh is shifted to leave out the zone's centre, so states at a band's very edge aren't sampled; a negative barrier means that the Fermi level lies in the band, and its size is rough", "VASP supplied the band edges' small steps from the k-mesh to the true extrema, and the spin–orbit shift"], "caution": "Some of these results are doubtful; see the notes after them.", "electron_barrier_eV": -0.09, "hole_barrier_eV": 2.32, "hse06_band_gap_eV": 2.22, "interface_energy_J_per_m2": 2.39, "interface_energy_with_no_reservoir_J_per_m2": 2.39, "values_are": "means over the cells", "cells_without_a_result": 0, "barrier_standard_error_eV": 0.65, "barrier_standard_error_is": "from the difference between a cell's two interfaces", "chemical_potentials_against_the_elements_eV": {"Si": -0.36, "C": -0.36, "V": -1.16, "B": -0.58}, "cells": [{"contact_face": "(10-10)", "contact_strains_percent": [3.1, 2.2], "area_angstrom2": 37.9, "formula": "C40B40Si40V20", "electron_barrier_eV": -0.09, "hole_barrier_eV": 2.32, "interface_energy_J_per_m2": 2.39, "rough_electron_barriers_at_the_semiconductors_upper_and_lower_faces_from_the_field_in_its_middle_eV": [-0.74, 0.55], "k_mesh": [4, 4, 1], "largest_force_eV_per_angstrom": 0.072, "relaxation_settled": true, "thickest_mixed_layer_angstrom": 0.0, "contact_atoms": 60, "contact_atoms_over_3.6_angstrom_from_the_semiconductors": 32, "structure_from_the_learned_potential": {"lattice_angstrom": [[6.157, 0.0, 0.0], [0.0, 6.157, 0.0], [1.544, 3.063, 34.883]], "species": ["B", "B", "B", "B", "B", "B", "B", "B", "V", "V", "V", "V", "B", "B", "B", "B", "Si", "Si", "Si", "Si", "C", "C", "C", "C", "Si", "Si", "Si", "Si", "C", "C", "C", "C", "Si", "Si", "Si", "Si", "C", "C", "C", "C", "Si", "Si", "Si", "Si", "C", "C", "C", "C", "Si", "Si", "Si", "Si", "C", "C", "C", "C", "Si", "Si", "Si", "Si", "C", "C", "C", "C", "Si", "Si", "Si", "Si", "C", "C", "C", "C", "Si", "Si", "Si", "Si", "C", "C", "C", "C", "Si", "Si", "Si", "Si", "C", "C", "C", "C", "Si", "Si", "Si", "Si", "C", "C", "C", "C", "B", "B", "B", "B", "V", "V", "V", "V", "B", "B", "B", "B", "B", "B", "B", "B", "V", "V", "V", "V", "B", "B", "B", "B", "B", "B", "B", "B", "V", "V", "V", "V", "B", "B", "B", "B", "B", "B", "B", "B", "V", "V", "V", "V"], "cartesian_positions_angstrom": [[4.614, 4.625, -14.271], [1.536, 4.625, -14.271], [1.536, 1.547, -14.271], [4.614, 1.547, -14.271], [3.076, 1.546, -13.392], [3.076, 4.625, -13.392], [-0.003, 4.625, -13.392], [-0.003, 1.546, -13.392], [4.615, 3.087, -12.686], [1.537, 3.087, -12.686], [4.615, 0.008, -12.686], [1.537, 0.008, -12.686], [3.078, 1.543, -11.694], [3.078, 4.622, -11.694], [-0.001, 1.543, -11.694], [-0.001, 4.622, -11.694], [4.618, 1.544, -10.371], [1.539, 1.544, -10.371], [4.618, 4.623, -10.37], [1.539, 4.623, -10.37], [4.616, 6.162, -9.257], [1.538, 3.083, -9.257], [1.538, 0.005, -9.257], [4.616, 3.084, -9.257], [3.077, 0.004, -8.169], [3.078, 3.082, -8.17], [-0.0, 0.004, -8.17], [-0.001, 3.083, -8.17], [3.078, 4.621, -7.081], [3.078, 1.543, -7.082], [6.157, 1.543, -7.082], [-0.001, 4.621, -7.082], [4.618, 1.542, -5.99], [1.539, 4.62, -5.989], [4.617, 4.62, -5.989], [1.539, 1.541, -5.99], [1.539, 0.002, -4.9], [1.539, 3.08, -4.901], [4.618, 0.002, -4.9], [4.618, 3.08, -4.9], [3.079, 3.079, -3.81], [3.079, 0.0, -3.81], [6.157, 3.079, -3.81], [6.157, 0.0, -3.81], [3.079, 4.618, -2.721], [3.079, 1.539, -2.721], [6.157, 4.618, -2.721], [6.157, 1.539, -2.721], [4.618, 1.539, -1.633], [4.618, 4.618, -1.633], [1.539, 1.539, -1.633], [1.539, 4.618, -1.633], [4.618, 3.079, -0.544], [4.618, 0.0, -0.544], [1.539, 3.079, -0.544], [1.539, 0.0, -0.544], [0.0, 0.0, 0.544], [0.0, 3.079, 0.544], [3.079, 0.0, 0.544], [3.079, 3.079, 0.544], [0.0, 1.539, 1.633], [0.0, 4.618, 1.633], [3.079, 1.539, 1.633], [3.079, 4.618, 1.633], [1.539, 4.618, 2.721], [1.539, 1.539, 2.721], [4.618, 4.618, 2.721], [4.618, 1.539, 2.721], [1.539, 0.0, 3.81], [1.539, 3.079, 3.81], [4.618, 0.0, 3.81], [4.618, 3.079, 3.81], [3.079, 3.076, 4.889], [3.079, -0.002, 4.89], [6.157, 3.076, 4.89], [6.157, -0.002, 4.889], [6.157, 4.615, 5.992], [3.079, 1.537, 5.992], [3.079, 4.615, 5.992], [6.158, 1.536, 5.993], [1.54, 4.613, 7.063], [4.619, 1.534, 7.064], [4.618, 4.613, 7.063], [1.541, 1.534, 7.064], [4.62, 6.152, 8.177], [4.618, 3.074, 8.177], [1.54, 3.074, 8.176], [1.541, -0.006, 8.177], [6.159, 6.151, 9.23], [0.001, 3.072, 9.229], [3.08, 6.151, 9.229], [3.08, 3.072, 9.229], [6.158, 1.532, 10.373], [3.079, 4.611, 10.373], [0.001, 4.611, 10.373], [3.079, 1.532, 10.373], [1.539, 1.53, 11.166], [4.618, 1.53, 11.167], [4.618, 4.609, 11.166], [1.539, 4.609, 11.166], [6.156, 6.147, 12.145], [6.156, 3.069, 12.145], [3.077, 3.069, 12.145], [3.077, 6.148, 12.145], [4.618, 1.529, 12.9], [4.618, 4.607, 12.9], [1.539, 1.529, 12.9], [1.539, 4.607, 12.9], [3.078, 4.608, 13.768], [6.157, 1.53, 13.768], [6.157, 4.608, 13.768], [3.078, 1.53, 13.768], [4.617, 6.148, 14.609], [4.617, 3.07, 14.609], [1.538, 6.148, 14.609], [1.538, 3.07, 14.609], [6.157, 1.53, 15.484], [6.157, 4.608, 15.484], [3.078, 1.53, 15.484], [3.078, 4.608, 15.484], [4.618, 1.53, 16.326], [4.618, 4.609, 16.326], [1.54, 1.53, 16.326], [1.54, 4.609, 16.326], [3.079, 6.149, 17.186], [3.079, 3.07, 17.186], [6.158, 6.149, 17.186], [6.158, 3.07, 17.186], [4.618, 1.53, 18.047], [4.618, 4.609, 18.047], [1.54, 1.53, 18.047], [1.54, 4.609, 18.047], [3.08, 1.53, 18.89], [3.08, 4.609, 18.89], [6.159, 1.53, 18.89], [6.159, 4.609, 18.89], [1.541, 6.15, 19.752], [1.541, 3.071, 19.752], [4.619, 6.15, 19.752], [4.619, 3.071, 19.752]]}, "structure_relaxed_in_r2scan": {"lattice_angstrom": [[6.157, 0.0, 0.0], [0.0, 6.157, 0.0], [1.539, 3.066, 34.917]], "species": ["B", "B", "B", "B", "B", "B", "B", "B", "V", "V", "V", "V", "B", "B", "B", "B", "Si", "Si", "Si", "Si", "C", "C", "C", "C", "Si", "Si", "Si", "Si", "C", "C", "C", "C", "Si", "Si", "Si", "Si", "C", "C", "C", "C", "Si", "Si", "Si", "Si", "C", "C", "C", "C", "Si", "Si", "Si", "Si", "C", "C", "C", "C", "Si", "Si", "Si", "Si", "C", "C", "C", "C", "Si", "Si", "Si", "Si", "C", "C", "C", "C", "Si", "Si", "Si", "Si", "C", "C", "C", "C", "Si", "Si", "Si", "Si", "C", "C", "C", "C", "Si", "Si", "Si", "Si", "C", "C", "C", "C", "B", "B", "B", "B", "V", "V", "V", "V", "B", "B", "B", "B", "B", "B", "B", "B", "V", "V", "V", "V", "B", "B", "B", "B", "B", "B", "B", "B", "V", "V", "V", "V", "B", "B", "B", "B", "B", "B", "B", "B", "V", "V", "V", "V"], "cartesian_positions_angstrom": [[4.618, 4.622, -14.279], [1.54, 4.622, -14.279], [1.54, 1.543, -14.279], [4.618, 1.543, -14.279], [3.079, 1.543, -13.409], [3.079, 4.622, -13.409], [0.0, 4.622, -13.409], [0.0, 1.543, -13.409], [4.618, 3.083, -12.686], [1.54, 3.083, -12.686], [4.618, 0.004, -12.686], [1.54, 0.004, -12.686], [3.079, 1.543, -11.703], [3.079, 4.621, -11.703], [0.0, 1.543, -11.703], [0.0, 4.621, -11.703], [4.618, 1.542, -10.391], [1.54, 1.542, -10.391], [4.618, 4.621, -10.391], [1.54, 4.621, -10.391], [4.618, 6.16, -9.262], [1.54, 3.081, -9.262], [1.54, 0.003, -9.261], [4.618, 3.081, -9.261], [3.079, 0.002, -8.174], [3.079, 3.08, -8.174], [0.0, 0.002, -8.175], [0.0, 3.08, -8.175], [3.078, 4.619, -7.079], [3.078, 1.541, -7.08], [6.157, 1.541, -7.08], [-0.0, 4.619, -7.08], [4.618, 1.54, -5.992], [1.539, 4.618, -5.992], [4.618, 4.618, -5.992], [1.539, 1.54, -5.992], [1.539, 0.0, -4.897], [1.539, 3.079, -4.897], [4.618, 0.0, -4.897], [4.618, 3.079, -4.897], [3.079, 3.079, -3.81], [3.079, 0.0, -3.81], [6.157, 3.079, -3.81], [6.157, 0.0, -3.81], [3.079, 4.618, -2.721], [3.079, 1.539, -2.721], [6.157, 4.618, -2.721], [6.157, 1.539, -2.721], [4.618, 1.539, -1.633], [4.618, 4.618, -1.633], [1.539, 1.539, -1.633], [1.539, 4.618, -1.633], [4.618, 3.079, -0.544], [4.618, 0.0, -0.544], [1.539, 3.079, -0.544], [1.539, 0.0, -0.544], [0.0, 0.0, 0.544], [0.0, 3.079, 0.544], [3.079, 0.0, 0.544], [3.079, 3.079, 0.544], [0.0, 1.539, 1.633], [0.0, 4.618, 1.633], [3.079, 1.539, 1.633], [3.079, 4.618, 1.633], [1.539, 4.618, 2.721], [1.539, 1.539, 2.721], [4.618, 4.618, 2.721], [4.618, 1.539, 2.721], [1.539, 0.0, 3.81], [1.539, 3.079, 3.81], [4.618, 0.0, 3.81], [4.618, 3.079, 3.81], [3.079, 3.079, 4.894], [3.079, 0.001, 4.894], [6.157, 3.079, 4.894], [6.157, 0.001, 4.894], [6.157, 4.618, 5.99], [3.078, 1.54, 5.991], [3.078, 4.618, 5.99], [6.157, 1.54, 5.991], [1.539, 4.618, 7.073], [4.618, 1.539, 7.074], [4.618, 4.618, 7.073], [1.539, 1.539, 7.074], [4.618, 6.156, 8.172], [4.618, 3.078, 8.172], [1.539, 3.079, 8.172], [1.539, -0.001, 8.172], [6.157, 6.155, 9.246], [0.0, 3.077, 9.246], [3.079, 6.155, 9.246], [3.079, 3.077, 9.246], [6.157, 1.537, 10.36], [3.079, 4.616, 10.36], [0.0, 4.616, 10.36], [3.079, 1.537, 10.36], [1.54, 1.534, 11.174], [4.618, 1.534, 11.174], [4.618, 4.613, 11.174], [1.54, 4.613, 11.174], [6.157, 6.149, 12.211], [6.157, 3.07, 12.211], [3.079, 3.07, 12.211], [3.079, 6.149, 12.211], [4.618, 1.531, 12.913], [4.618, 4.61, 12.913], [1.54, 1.531, 12.913], [1.54, 4.61, 12.913], [3.079, 4.611, 13.796], [6.157, 1.532, 13.796], [6.157, 4.611, 13.796], [3.079, 1.532, 13.796], [4.618, 6.15, 14.646], [4.618, 3.071, 14.646], [1.54, 6.15, 14.646], [1.54, 3.071, 14.646], [6.157, 1.532, 15.509], [6.157, 4.61, 15.509], [3.079, 1.532, 15.509], [3.079, 4.61, 15.509], [4.618, 1.532, 16.354], [4.618, 4.61, 16.354], [1.54, 1.532, 16.354], [1.54, 4.61, 16.354], [3.079, 6.149, 17.214], [3.079, 3.071, 17.214], [6.157, 6.149, 17.214], [6.157, 3.071, 17.214], [4.618, 1.531, 18.073], [4.618, 4.61, 18.073], [1.54, 1.531, 18.073], [1.54, 4.61, 18.073], [3.079, 1.531, 18.918], [3.079, 4.61, 18.918], [6.157, 1.531, 18.918], [6.157, 4.61, 18.918], [1.54, 6.149, 19.79], [1.54, 3.071, 19.79], [4.618, 6.149, 19.79], [4.618, 3.071, 19.79]]}}], "notes_on_the_results": {"notes": ["at electron barriers under 0.02 eV the Fermi level is inside r²SCAN's own conduction band, whose electrons may hold the barrier up"]}, "run_times": ["structure search with the learned potential PET-MAD, 2 runs (140 to 165 atoms): 636 to 775 s each on 16 vCPUs (Intel Xeon).", "r²SCAN relaxation in our DFT code (140 atoms): 77 s on 16 vCPUs (Intel Xeon).", "r²SCAN single point in our DFT code (140 atoms): 313 s on 16 vCPUs (Intel Xeon)."]}